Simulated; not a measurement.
{"step": "cyclo[C(CH)CHCHCHCH]* + O* → cyclo[C(C)CHCHCHCH]* + OH*", "face": "Rh(211)", "about": "Part of a network of reactions for the thermal atomic layer deposition of Rh on itself. The slab was cut from the crystal at rev-vdW-DF2's lattice (a = 3.811 Å), and is 8.4 Å thick, with its lowest 50% of atoms held. It has (111) terraces three atoms wide, between (100) steps. In rev-vdW-DF2's tests of this slab with Cl, CO and an adatom, a finer k-mesh than the energies' moved an energy of adsorption by up to 0.02 eV (1.3%), a wider cell (where the site was the same) by 0.006 eV (0.4%), and more held layers by 0.03 eV (1.7%), where the percentages are of those energies' mean size. The clean slab has no moment in rev-vdW-DF2, but r²SCAN+rVV10 has a magnetic state that is 2 meV an atom lower, which isn't used.", "method": "Plane-wave PAW DFT in our DFT code. rev-vdW-DF2 made the structures and vibrations, from starts that learned potentials proposed, and r²SCAN+rVV10, optB88-vdW and RPBE are single points on those structures. optB88-vdW is close kin to rev-vdW-DF2, so their agreement shows little, and RPBE has no dispersion, so it binds large fragments too weakly. A star marks what is adsorbed. Each fragment is alone in its cell on a clean face, where a film that grows is crowded and rough. Energies are electronic, with no zero-point energy unless they say so. The slab is Rh72, with its lowest 36 atoms held, in a cell of 1.07 nm² by 25 Å, with a dipole correction. Its k-mesh is 2×2 shifted for structures and 3×3 for energies, which are extrapolated from a Gaussian smearing of 0.2 eV. Each energy had a search for lower electronic states. rev-vdW-DF2's also tested for a magnet, and the other methods have spin only where it found one. Wavenumbers are with the slab held still, so by the reduced mass the stretch of a bond to one of its atoms is too low, by up to about half where that atom is much the lighter. Reactants and products are each at their lowest found, and apart, from runs that aren't among those timed here. Atoms count as bonded within 1.22 times the sum of their covalent radii plus 0.1 Å, and hollows of different stacking aren't told apart.", "search": "The learned potential PET-MAD began 18 scans and 40 guesses with the bonds half made, and refined the lowest, which it also tried at 24 other places. Another learned potential climbed from 32 copies of the lowest tops. DFT tried 1 of the lowest paths, and a lower one may exist. Moves between sites and conformers are taken to be faster than the step. One calculator jumped between all these structures, which is the likely cause of any warning on its trajectory's energy.", "known_errors": ["Against 15 barriers of small molecules on Ru, Rh, Ir and NiAl, derived from measurements (three are those of functionals that match molecular beams, one of them RPBE), the mean absolute error was 0.41 eV (46% of the mean size) in rev-vdW-DF2, 0.50 (55%) in r²SCAN+rVV10, 0.35 (39%) in optB88-vdW and 0.16 (18%) in RPBE. On average rev-vdW-DF2 put the 7 from the gas 0.56 eV (77%) too low, the 5 splittings on the surface 0.29 eV (31%) too low and the 3 recombinations 0.28 eV (22%) too high. In rev-vdW-DF2, 29 differences between them of over 0.2 eV (0.87 on average) were 58% off, and 86% had the right sign. So rev-vdW-DF2 missed our pass mark (0.2 eV and 25%, with differences under 50% off and 85% right in sign). RPBE met it. Trends between faces are barely tested. No measured case had a halogen, a precursor or a large ligand, or was on Mo or a silicide.", "A random 162 steps were searched again on PET-MAD alone, about three times as hard and from another seed. In rev-vdW-DF2 its top was over 0.1 eV lower (about 14% of a typical barrier) in 24, and that much higher in 11. Only 10 of the lower ones were converged saddles that lead to the products, and those were at most 0.5 eV lower.", "As a test of the program alone, VASP made r²SCAN+rVV10 single points on the same structures for 1099 steps of smaller fragments without spin. Its barriers differed from our DFT code's by a mean 0.004 eV (0.6% of their mean size), and by at most 0.03."], "outcome": "The top is a saddle that was converged on DFT's forces, with a negative curvature along its mode. DFT relaxations from its two sides gave the structures before and after it. Those could stop at 0.05 eV/Å, so either may be a shelf and no true minimum.", "top_above_the_reactants_eV": {"rev-vdW-DF2": 0.8, "r²SCAN+rVV10": 0.82, "optB88-vdW": 0.85, "RPBE": 0.93, "range": "0.13 eV, 15% of their mean size (0.05 eV without RPBE)"}, "reaction_energy_eV": {"rev-vdW-DF2": -0.53, "r²SCAN+rVV10": -0.6, "optB88-vdW": -0.52, "RPBE": -0.54, "range": "0.08 eV, 15% of their mean size (0.08 eV without RPBE)", "signs": "agree"}, "rates": {"about": "By transition-state theory, at kT/h over the highest in free energy of the top and the two sides, with no tunnelling, diffusion or count of equivalent paths. Where two fragments meet, a constant is per site, and is to be multiplied by both coverages. The adsorbate's atoms vibrate harmonically on a rigid slab, with imaginary modes and those under 50 cm⁻¹ raised to that, which understates the entropy of what is loosely bound.", "°C": [200, 300, 400], "forward": {"rev-vdW-DF2_zero_point_change_to_the_top_eV": -0.13, "rev-vdW-DF2_prefactor_over_the_top_at_300_°C_per_s": "5.3e+12", "log10_rate_constant_per_s": {"rev-vdW-DF2": [5.5, 6.8, 7.7], "r²SCAN+rVV10": [5.3, 6.6, 7.6], "optB88-vdW": [5.0, 6.4, 7.4], "RPBE": [4.1, 5.6, 6.7], "range": [1.4, 1.2, 1.0], "range_without_RPBE": [0.5, 0.4, 0.3]}}, "backward": {"rev-vdW-DF2_zero_point_change_to_the_top_eV": -0.16, "rev-vdW-DF2_prefactor_over_the_top_at_300_°C_per_s": "3.9e+12", "log10_rate_constant_per_s": {"rev-vdW-DF2": [0.1, 2.3, 3.9], "r²SCAN+rVV10": [-0.8, 1.5, 3.2], "optB88-vdW": [-0.3, 1.9, 3.6], "RPBE": [-1.5, 1.0, 2.7], "range": [1.6, 1.3, 1.2], "range_without_RPBE": [0.9, 0.8, 0.7]}}}, "in_rev-vdW-DF2": {"apart": {"cyclo[C(CH)CHCHCHCH]*": "C to 3 Rh; C to 1 Rh (×5)", "O*": "O to 2 Rh", "cyclo[C(C)CHCHCHCH]*": "C to 3 Rh; C to 1 Rh (×5)", "OH*": "O to 2 Rh"}, "along_the_path": {"before": {"eV_against_the_top_on_the_structures_mesh": -0.69, "parting_C1–H2_Å": 1.1, "forming_H2–O12_Å": 2.4, "bonded": "C to 2 Rh; C to 1 Rh (×5); O to 2 Rh"}, "top": {"eV_against_the_top_on_the_structures_mesh": 0.0, "parting_C1–H2_Å": 1.38, "forming_H2–O12_Å": 1.26, "bonded": "C to 3 Rh; C to 1 Rh (×5); O to 2 Rh"}, "after": {"eV_against_the_top_on_the_structures_mesh": -0.77, "parting_C1–H2_Å": 2.92, "forming_H2–O12_Å": 0.98, "bonded": "C to 3 Rh; C to 1 Rh (×5); O to 2 Rh"}}, "at_the_top": {"bonds_to_the_slab_Å": {"C1–Rh(s)": [1.99, 2.11, 2.49], "C3–Rh(s)": [2.21], "C4–Rh(s)": [2.17], "C6–Rh(s)": [2.18], "C8–Rh(s)": [2.42], "C10–Rh(s)": [2.11], "O12–Rh(s)": [1.98, 1.99]}, "own_bonds_Å": {"C1–H2": 1.38, "C1–C3": 1.46, "C3–C4": 1.46, "C4–C6": 1.48, "C6–C8": 1.45, "C3–C10": 1.5, "C8–C10": 1.44, "H2–O12": 1.26}, "bader_charge_e": -0.97, "bader_charges_e": {"C1": -0.38, "C3": -0.07, "C4": -0.09, "C6": -0.09, "C8": -0.1, "C10": -0.1, "O12": -0.84}, "work_function_eV": {"clean": 5.15, "with_it": 4.68}, "d_band_centre_of_the_bonded_atoms_when_clean_eV": -1.71, "largest_move_of_a_slab_atom_Å": 0.13, "wavenumbers_cm-1": "1514i 80 148 213 251 286 347 356 412 463 507 577 596 629 657 737 743 770 807 850 866 948 972 1020 1062 1127 1149 1162 1233 1270 1320 1331 3064 3067 3081 3127", "structure_Å": "C1 0.00 0.00 0.55; H2 -0.28 -1.26 1.03; C3 -0.11 1.24 1.31; C4 -1.24 2.15 1.44; H5 -2.28 1.82 1.52; C6 -0.74 3.45 1.91; H7 -1.36 4.13 2.50; C8 0.69 3.31 2.13; H9 1.28 4.01 2.73; C10 1.10 1.97 1.82; H11 1.92 1.44 2.31; O12 -0.80 -2.38 1.26; Rh(s) -0.96 -0.49 -1.27; Rh(s) -0.66 2.08 -0.65; Rh(s) 1.57 0.26 -0.64; Rh(s) -0.32 4.57 0.09; Rh(s) 1.84 2.85 0.05; Rh(s) -0.24 -3.88 0.09; Rh(s) -2.41 -2.23 0.09"}}, "run_times": ["a search for a fragment's poses with the learned potential PET-MAD (83 atoms): 528 s on 16 vCPUs (AMD EPYC).", "a search for a step's saddles with the learned potential PET-MAD (84 atoms): 2,363 s on 16 vCPUs (AMD EPYC).", "rev-vdW-DF2 search for a saddle and its ends in our DFT code, with the learned potential PET-MAD choosing the steps (84 atoms): 814 s on 16 vCPUs (Intel Xeon).", "rev-vdW-DF2 relaxation of a slab in our DFT code (72 atoms): 34 s on 16 vCPUs (AMD EPYC).", "rev-vdW-DF2 single point on a slab in our DFT code, with a search for lower electronic states, 3 runs (72 to 84 atoms): 25 to 581 s each on 16 vCPUs (AMD EPYC, Intel Xeon).", "r²SCAN+rVV10 single point on a slab in our DFT code, with a search for lower electronic states, 2 runs (72 to 84 atoms): 122 to 543 s each on 16 vCPUs (AMD EPYC, Intel Xeon).", "optB88-vdW single point on a slab in our DFT code, with a search for lower electronic states, 2 runs (72 to 84 atoms): 38 to 67 s each on 16 vCPUs (AMD EPYC).", "RPBE single point on a slab in our DFT code, with a search for lower electronic states, 2 runs (72 to 84 atoms): 29 to 141 s each on 16 vCPUs (AMD EPYC, Intel Xeon).", "searches for saddles and their ends with a learned potential, and not DFT (84 atoms): 13 s on one shared H100.", "rev-vdW-DF2 force constants of an adsorbate by finite differences in our DFT code, 2 runs (84 atoms): 2,014 to 2,836 s each on 16 vCPUs (Intel Xeon)."]}